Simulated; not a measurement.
{"formula": "K2OsO2Br4", "space_group": "I4/mmm", "property": "relaxed structure and formation energy", "method": {"name": "r²SCAN+rVV10", "program": "dft"}, "notes": ["A learned potential took the relaxation's first steps, and DFT finished it. No distortion of lower symmetry was looked for, except any that an order of spins or orbitals brings, so the crystal may be unstable against one.", "The values with spin–orbit coupling rest on a further run, with no atom moved. All the others leave it out.", "The hull is built from a list of measured and predicted phases of these elements, in the same method. Most of those were relaxed by a learned potential and then loosely by DFT, which in a few left the potential's cell as it was.", "In our tests the cohesive energies of 22 transition metals missed by 0.4 eV per atom on average, and a compound carries its elements' errors in proportion.", "The formation energy is relative to bcc K, hcp Os, O₂ molecules and solid Br₂.", "Our list of phases has no other structure of this formula, so none was compared.", "The gap in r²SCAN+rVV10 is typically 20 to 30% too narrow, by our tests."], "values": {"formation_energy_eV_per_atom": -1.239, "energy_above_hull_meV_per_atom": 35, "cohesive_energy_eV_per_atom": 3.69, "band_gap_eV": 1.95, "gap_is_direct": true, "least_direct_gap_eV": 1.95, "density_g_per_cm3": 4.43, "volume_Å3_per_atom": 25.83, "magnetic_order": "none", "formation_energy_with_spin_orbit_eV_per_atom": -1.238, "band_gap_with_spin_orbit_eV": 1.94, "least_direct_gap_with_spin_orbit_eV": 1.94, "dimensions_of_bonding": 3, "is_polar": false, "nearest_neighbours_Å": {"Os–O": 1.73, "Os–Br": 2.56, "K–Br": 3.37}, "neighbours": {"K": "8 Br at 3.37 Å [KBr₈ cube]", "Os": "2 O at 1.73 Å (180° apart) and 4 Br at 2.56 Å [OsO₂Br₄ octahedron]", "O": "1 Os at 1.73 Å", "Br": "1 Os at 2.56 Å and 4 K at 3.37 Å"}, "shortest_distances_of_other_pairs_Å": {"K–O": 3.71}, "lowest_mixture_of_other_formulas": [{"formula": "Os2O5", "space_group": "C2/c", "share_of_atoms": 0.311, "formation_energy_eV_per_atom": -1.124, "structure_is_from": "OQMD"}, {"formula": "KBr3", "space_group": "Pnma", "share_of_atoms": 0.267, "formation_energy_eV_per_atom": -1.036, "structure_is_by_analogy": true}, {"formula": "KBr", "space_group": "Fm-3m", "share_of_atoms": 0.222, "formation_energy_eV_per_atom": -1.979, "structure_is_from": "the Materials Project"}, {"formula": "K2OsBr6", "space_group": "I4/mmm", "share_of_atoms": 0.2, "formation_energy_eV_per_atom": -1.044, "structure_is_from": "the Materials Project"}], "energy_above_that_mixture_meV_per_atom": 35}, "structure": {"cell": {"a": 7.365, "c": 8.572}, "sites": [["K", "4d", 0, 0.5, 0.25], ["Os", "2a", 0, 0, 0], ["O", "4e", 0, 0, 0.2022], ["Br", "8h", 0.2455, 0.2455, 0]], "relaxed_in": "r²SCAN+rVV10", "before_relaxation": {"source": "a calculated one, made by putting other elements into a structure from the Materials Project or the Crystallography Open Database and relaxing it with the learned potential PET-OMat", "space_group": "I4/mmm", "cell": {"a": 7.594, "c": 9.144}, "sites": [["K", "4d", 0, 0.5, 0.25], ["Os", "2a", 0, 0, 0], ["O", "4e", 0, 0, 0.192], ["Br", "8h", 0.2405, 0.2405, 0]]}}, "notes_on_the_results": {"notes": ["No moments survive from a start with parallel spins.", "The band gap is direct, at the zone-boundary point k = (0.5, 0.5, 0). Here k is in the reciprocal axes of the conventional cell."], "on_the_method": {"known_error": "On compounds with a large volume per atom in our tests, it missed measured formation enthalpies by 0.06 eV per atom and volumes by 1.7% on average. Its competing phases and elements may have used any of our builds. Put on one zero, their energies agreed within 0.13 meV per atom in nine of ten, but about one magnetic run in fifty ended in another state."}}, "run_times": {"relaxation_and_ground_state": ["The learned potential PET-MAD, first guess at the structure, which DFT may not use (9 atoms): 13 s on 4 vCPUs (Intel Xeon).", "r²SCAN+rVV10 single point, 3 runs (9 atoms): from 4 s (3×3×3 k-mesh) to 8 s (192 k-points) on 4 vCPUs (AMD EPYC), summing to 19 s.", "r²SCAN+rVV10 relaxation (9 atoms, 45 k-points, 6 steps): 8 s on 4 vCPUs (AMD EPYC).", "r²SCAN+rVV10 single point with band energies, 2 runs (9 atoms, 45 k-points): 10 s (bands at 4 k-points) and 17 s (bands at 34 k-points) on 4 vCPUs (Intel Xeon).", "r²SCAN+rVV10+SOC single point with band energies (9 atoms, 3×3×3 k-mesh, bands at 8 k-points): 5 s on 16 vCPUs (Intel Xeon).", "Together these used 5.8 vCPU-minutes."]}}